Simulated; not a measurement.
{"material": "amorphous Zn₆₇Ge₂₅Ga₈ oxide", "nominal_atomic_percent": {"Ga": 3.49, "Ge": 10.92, "O": 56.33, "Zn": 29.26}, "how_its_cells_were_made": "The learned potential PET-MAD-S 1.6 cooled 6 melts of about 103 atoms (starting temperature 3200 to 3700 K) at 71 to 81 K/ps, with its pressure corrected to DFT's, to 45% of their starting temperature, and then to 300 K in a few ps. VASP, in r²SCAN+rVV10 without spin, then relaxed each glass's atoms and volume at 0 K. Springs kept the hot anions from pairing. So fast a quench leaves more disorder than a real glass has, and the composition may really crystallise or unmix.", "cell": "Number 1 of 6. One cell's values scatter about the glass's.", "atoms_in_the_cell": {"Ga": 4, "Ge": 11, "O": 58, "Zn": 30}, "structure": {"method": "A learned potential's quench, last relaxed in r²SCAN+rVV10 by our DFT code.", "cubic_cell_side_angstrom": 10.968, "positions_angstrom": {"Ga": [[2.77, 10.34, 3.5], [3.46, 7.77, 9.64], [6.22, 3.31, 4.27], [2.44, 4.53, 10.18]], "Ge": [[8.66, 2.11, 3.02], [1.58, 9.53, 0.5], [1.15, 1.57, 10.29], [1.28, 5.96, 4.74], [5.38, 0.87, 9.74], [0.64, 3.64, 1.78], [9.29, 1.85, 8.66], [5.28, 9.11, 5.1], [8.94, 6.5, 6.7], [1.59, 0.37, 6.25], [3.74, 4.16, 5.61]], "O": [[0.25, 8.38, 0.4], [1.49, 4.85, 0.79], [4.3, 4.54, 10.47], [6.36, 2.33, 5.82], [8.71, 2.19, 7.06], [9.83, 5.97, 10.73], [6.48, 9.0, 3.85], [6.18, 4.86, 8.17], [7.74, 7.31, 7.71], [5.49, 10.46, 6.16], [10.18, 4.45, 2.4], [0.79, 6.9, 3.39], [0.08, 1.82, 8.88], [5.97, 10.28, 8.99], [8.45, 10.23, 6.65], [1.49, 10.13, 2.16], [3.28, 8.57, 8.01], [8.73, 3.34, 9.47], [3.58, 2.52, 5.05], [0.36, 4.51, 5.12], [2.17, 6.46, 9.71], [5.28, 7.31, 9.47], [3.49, 9.07, 4.65], [5.23, 1.9, 8.33], [8.57, 2.24, 1.32], [8.59, 7.36, 2.13], [6.26, 9.36, 1.1], [1.83, 3.09, 2.93], [0.98, 4.44, 8.86], [8.38, 5.0, 6.02], [4.09, 0.38, 2.82], [2.98, 5.37, 4.54], [0.82, 9.81, 6.6], [1.17, 10.81, 10.36], [5.25, 3.24, 2.72], [10.31, 1.79, 3.52], [1.54, 6.83, 6.25], [10.11, 6.25, 8.03], [1.64, 0.41, 4.48], [5.39, 4.73, 5.25], [5.22, 7.49, 5.83], [8.74, 0.44, 9.47], [0.85, 1.96, 6.38], [6.54, 1.51, 10.87], [3.1, 0.47, 7.13], [3.1, 8.73, 0.23], [9.69, 7.44, 5.48], [9.87, 9.59, 3.97], [3.25, 4.17, 7.29], [7.04, 4.99, 0.54], [4.02, 0.38, 10.67], [7.66, 0.92, 3.85], [9.13, 10.43, 1.64], [2.49, 2.58, 9.76], [8.27, 8.73, 10.05], [5.29, 6.44, 2.46], [7.98, 3.62, 3.7], [0.35, 2.23, 0.74]], "Zn": [[2.34, 8.55, 6.34], [10.13, 4.61, 9.38], [7.71, 0.84, 5.88], [9.52, 4.52, 4.47], [10.0, 7.71, 3.5], [6.59, 7.81, 2.23], [4.65, 3.69, 8.66], [1.62, 2.97, 7.79], [5.9, 6.7, 7.45], [6.3, 8.76, 10.29], [8.97, 7.13, 9.41], [3.61, 2.25, 3.01], [0.87, 2.57, 4.55], [0.7, 6.55, 0.29], [5.29, 4.76, 1.56], [8.21, 0.51, 0.38], [9.98, 9.42, 5.89], [7.48, 3.19, 0.05], [10.74, 10.92, 2.86], [4.4, 10.06, 7.81], [4.7, 1.4, 6.36], [7.33, 3.66, 7.09], [4.83, 10.55, 1.26], [6.0, 5.59, 10.02], [9.27, 8.73, 0.78], [4.84, 6.38, 4.25], [8.05, 10.05, 3.32], [8.81, 5.54, 1.38], [1.18, 6.16, 7.97], [8.0, 9.91, 8.42]]}}, "density": {"method": "The volume that VASP's r²SCAN+rVV10 gave after the learned potential's quench.", "known_error": "It was 4% from the measured density (root mean square) in 45 oxide glasses and dense films.", "g_per_cm3": 4.99}, "thermal_conductivity": {"method": "Calculated by the harmonic theory of Allen and Feldman, in r²SCAN+rVV10 without spin, by our plane-wave PAW DFT code. That relaxed the cell's atoms again at its volume, to 0.003 eV/Å, and found its force constants by perturbation theory, at 500 eV and Γ. They were interpolated to 4×4×4 wavevectors, with the long-ranged forces of the Born charges. A mode's diffusivity sums its couplings to the others by the heat flux, and we gave that sum's delta function a Gaussian's standard deviation of 0.95 meV, which is four spacings of the lower half of the modes. The modes have Bose–Einstein statistics, and the structure is frozen at every temperature. Anharmonicity, the long free paths of sound waves, any electrons' heat and a film's interfaces are left out.", "known_error": "It usually reads low, and it failed its check on films. For about 55 bulk oxide glasses at room temperature, it gave a median 0.8 of the measured value, and 0.65 to 1.1 for eight in ten. About a quarter of those were measured as diffusivities, which we multiplied by our own heat capacities. For 19 oxide and nitride films the median was 0.8 too, but that range was 0.5 to 1.6, and it predicted the changes between one laboratory's films no better than assuming none. In–Zn and In–Ga–Zn oxides read 0.45 to 0.75, and no oxide of Hf or Zr could be checked. Other temperatures are nearly unchecked, and the cold values can be much lower still, as Si₃N₄'s was at 100 K.", "at_300_k_w_per_m_k": 0.676, "along_x_y_and_z_at_300_k_w_per_m_k": [0.64, 0.715, 0.673], "by_temperature_w_per_m_k": {"100 K": 0.422, "150 K": 0.53, "200 K": 0.598, "250 K": 0.644, "300 K": 0.676, "400 K": 0.715, "500 K": 0.737, "600 K": 0.75}}, "dielectric_response": {"method": "Perturbation theory in r²SCAN+rVV10 by our DFT code, on a shifted 2×2×2 mesh, with the ions' part from the harmonic modes at Γ. One soft mode can dominate that part in a cell.", "known_error": "These weren't themselves checked against measurements. In 356 oxide cells both constants were a median 2% above those of a method in VASP, whose static constant erred by about 25% against measured oxides. That one was 1.6 to 1.8 times too high for five of nine films with much La or Zr, and only 0.4 to 0.6 of the four highest measured constants, those of Nb₂O₅, SrTa₂O₆, LaLuO₃ and a bismuth borate.", "electronic_dielectric_constant": 3.6, "static_dielectric_constant": 9.83, "mean_born_charges_e": {"Ga": 2.85, "Ge": 3.23, "O": -1.9, "Zn": 2.11}}, "run_times": ["r²SCAN+rVV10 relaxation, perturbation theory with a field and Allen–Feldman sums in our DFT code (103 atoms): 638 s on 16 vCPUs (AMD EPYC)."]}